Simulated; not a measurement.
{"series": "Gases splitting across La–O in amorphous La₂O₃", "what_changes": "the gas", "about": "These values are gathered from the members' own records, and the series may have further members that aren't given here. A pair of members is compared in the methods that have both. The methods disagree on it if two put it in opposite orders, each by more than any stated margin, and it's otherwise too close to tell if one is within that margin. Signs are counted likewise. A percentage is null where the mean size is within the margin. Agreement between methods doesn't show that they're right.", "quantities": [{"quantity": "the lowest top over the free gas, in eV", "methods_and_checks": ["Plane-wave PAW DFT in VASP 6.6.1, at Γ, in periodic amorphous cells with no surface, which a learned potential quenched or annealed and DFT relaxed. The learned potential PET-MAD searched the bonds, and r²SCAN+rVV10 repeated a few. The other methods are single points at its structures. A molecule H–Y splits across a bond M–X, to give M–Y and X–H. It reacts, with no second one to help it, and energies have no zero-point term. A top is a path's highest saddle, and its barrier counts from the lowest minimum found before it, inside the film. A lowest value is among the few bonds that DFT repeated, and a typical one is a mean over about three near the potential's median. Energies over the free gas include the strain of making room in a cell of fixed volume, which a surface would spare, and which can outweigh the bonds' own energies in a dense film or for a large molecule. At a metal, Y usually ends among several cations, of which M is only one and needn't be the nearest, so a film's different bonds can give much the same products. In a silicate X may have no second Si, so that the reaction there cuts no bridge between two Si. These reactions missed our thin check against measurements: the lowest energies of reaction were about 1.1 eV (530%) too low, the measured ones lay between our lowest and typical ones, and one of three orders was wrong. In small molecules all four functionals put such tops about 0.2 eV (15%) under CCSD(T)'s, so their agreement doesn't bound the error. A typical value is also unsure by about 0.2 eV (11 to 27%), from the choice of bonds. In films with a metal, a harder search moved values by up to 0.4 eV (about half their size), and a large molecule's typical ones by far more."], "members": [{"member": "H₂", "note": "Of the 5 bonds studied, the molecule gives products that would hardly last at 1 and falls apart from a start with the bond already open at 1. The lowest start from which it falls apart lies about 1.0 eV over the free gas, in r²SCAN+rVV10. M and X stay bonded.", "r²SCAN+rVV10": 0.11, "r²SCAN": 0.23, "rev-vdW-DF2": 0.18, "PBE0-D3(BJ)": 0.05}, {"member": "NH₃", "note": "Of the 5 bonds studied, the molecule falls apart from a start with the bond already open at 1. The lowest start from which it falls apart lies about 0.4 eV under the free gas, in r²SCAN+rVV10."}, {"member": "H₂O", "note": "Of the 4 bonds studied, the molecule splits at another bond first at 1 and falls apart with no barrier once it's put there at 1. The lowest start with no barrier lies about 1.1 eV under the free gas, in r²SCAN+rVV10. M and X stay bonded.", "r²SCAN+rVV10": -1.46, "r²SCAN": -1.21, "rev-vdW-DF2": -1.3, "PBE0-D3(BJ)": -1.41}, {"member": "CH₃OH", "note": "Of the 4 bonds studied, the molecule falls apart with no barrier once it's put there at 4. By the potential, the molecule splits at another bond first at 12 of 24 random bonds, so it may have easier ways to react."}, {"member": "HF", "note": "Of the 5 bonds studied, the molecule falls apart with no barrier once it's put there at 4 and falls apart from a start with the bond already open at 1. The lowest start from which it falls apart lies about 1.1 eV under the free gas, in r²SCAN+rVV10."}, {"member": "HCl", "note": "Of the 5 bonds studied, the molecule falls apart with no barrier once it's put there at 4 and falls apart from a start with the bond already open at 1. The lowest start from which it falls apart lies about 0.6 eV under the free gas, in r²SCAN+rVV10."}, {"member": "HBr", "note": "Of the 5 bonds studied, the molecule falls apart with no barrier once it's put there at 5."}], "agreement": {"margin": 0.1, "all methods": {"on_each_member's_sign": {"agree": 1, "disagree": 0, "too_close_to_tell": 1}, "on_each_pair's_order": {"agree": 1, "disagree": 0}}, "r²SCAN against r²SCAN+rVV10": {"on_each_member's_sign": {"agree": 2, "disagree": 0}, "on_each_pair's_order": {"agree": 1, "disagree": 0}, "mean_difference": 0.185, "mean_absolute_difference_as_percent_of_the_mean_size": 23.6, "mean_absolute_difference_in_changes_between_members_as_percent_of_their_mean_size": 8.3}, "rev-vdW-DF2 against r²SCAN+rVV10": {"on_each_member's_sign": {"agree": 2, "disagree": 0}, "on_each_pair's_order": {"agree": 1, "disagree": 0}, "mean_difference": 0.115, "mean_absolute_difference_as_percent_of_the_mean_size": 14.6, "mean_absolute_difference_in_changes_between_members_as_percent_of_their_mean_size": 5.7}, "PBE0-D3(BJ) against r²SCAN+rVV10": {"on_each_member's_sign": {"agree": 1, "disagree": 0, "too_close_to_tell": 1}, "on_each_pair's_order": {"agree": 1, "disagree": 0}, "mean_difference": -0.005, "mean_absolute_difference_as_percent_of_the_mean_size": 7.0, "mean_absolute_difference_in_changes_between_members_as_percent_of_their_mean_size": 7.0}}}, {"quantity": "the barrier at the bond with the lowest top, in eV", "methods_and_checks": ["Plane-wave PAW DFT in VASP 6.6.1, at Γ, in periodic amorphous cells with no surface, which a learned potential quenched or annealed and DFT relaxed. The learned potential PET-MAD searched the bonds, and r²SCAN+rVV10 repeated a few. The other methods are single points at its structures. A molecule H–Y splits across a bond M–X, to give M–Y and X–H. It reacts, with no second one to help it, and energies have no zero-point term. A top is a path's highest saddle, and its barrier counts from the lowest minimum found before it, inside the film. A lowest value is among the few bonds that DFT repeated, and a typical one is a mean over about three near the potential's median. Energies over the free gas include the strain of making room in a cell of fixed volume, which a surface would spare, and which can outweigh the bonds' own energies in a dense film or for a large molecule. At a metal, Y usually ends among several cations, of which M is only one and needn't be the nearest, so a film's different bonds can give much the same products. In a silicate X may have no second Si, so that the reaction there cuts no bridge between two Si. These reactions missed our thin check against measurements: the lowest energies of reaction were about 1.1 eV (530%) too low, the measured ones lay between our lowest and typical ones, and one of three orders was wrong. In small molecules all four functionals put such tops about 0.2 eV (15%) under CCSD(T)'s, so their agreement doesn't bound the error. A typical value is also unsure by about 0.2 eV (11 to 27%), from the choice of bonds. In films with a metal, a harder search moved values by up to 0.4 eV (about half their size), and a large molecule's typical ones by far more."], "members": [{"member": "H₂", "note": "Of the 5 bonds studied, the molecule gives products that would hardly last at 1 and falls apart from a start with the bond already open at 1. M and X stay bonded.", "r²SCAN+rVV10": 0.1, "r²SCAN": 0.1, "rev-vdW-DF2": 0.12, "PBE0-D3(BJ)": 0.11}, {"member": "NH₃", "note": "Of the 5 bonds studied, the molecule falls apart from a start with the bond already open at 1."}, {"member": "H₂O", "note": "Of the 4 bonds studied, the molecule splits at another bond first at 1 and falls apart with no barrier once it's put there at 1. M and X stay bonded.", "r²SCAN+rVV10": 0.04, "r²SCAN": 0.04, "rev-vdW-DF2": 0.04, "PBE0-D3(BJ)": 0.05}, {"member": "CH₃OH", "note": "Of the 4 bonds studied, the molecule falls apart with no barrier once it's put there at 4. By the potential, the molecule splits at another bond first at 12 of 24 random bonds, so it may have easier ways to react."}, {"member": "HF", "note": "Of the 5 bonds studied, the molecule falls apart with no barrier once it's put there at 4 and falls apart from a start with the bond already open at 1."}, {"member": "HCl", "note": "Of the 5 bonds studied, the molecule falls apart with no barrier once it's put there at 4 and falls apart from a start with the bond already open at 1."}, {"member": "HBr", "note": "Of the 5 bonds studied, the molecule falls apart with no barrier once it's put there at 5."}], "agreement": {"margin": 0.1, "all methods": {"on_each_member's_sign": {"agree": 0, "disagree": 0, "too_close_to_tell": 2}, "on_each_pair's_order": {"agree": 0, "disagree": 0, "too_close_to_tell": 1}}, "r²SCAN against r²SCAN+rVV10": {"on_each_member's_sign": {"agree": 0, "disagree": 0, "too_close_to_tell": 2}, "on_each_pair's_order": {"agree": 0, "disagree": 0, "too_close_to_tell": 1}, "mean_difference": 0.0, "mean_absolute_difference_as_percent_of_the_mean_size": null, "mean_absolute_difference_in_changes_between_members_as_percent_of_their_mean_size": null}, "rev-vdW-DF2 against r²SCAN+rVV10": {"on_each_member's_sign": {"agree": 0, "disagree": 0, "too_close_to_tell": 2}, "on_each_pair's_order": {"agree": 0, "disagree": 0, "too_close_to_tell": 1}, "mean_difference": 0.01, "mean_absolute_difference_as_percent_of_the_mean_size": null, "mean_absolute_difference_in_changes_between_members_as_percent_of_their_mean_size": null}, "PBE0-D3(BJ) against r²SCAN+rVV10": {"on_each_member's_sign": {"agree": 0, "disagree": 0, "too_close_to_tell": 2}, "on_each_pair's_order": {"agree": 0, "disagree": 0, "too_close_to_tell": 1}, "mean_difference": 0.01, "mean_absolute_difference_as_percent_of_the_mean_size": null, "mean_absolute_difference_in_changes_between_members_as_percent_of_their_mean_size": null}}}, {"quantity": "the lowest energy of reaction, in eV", "methods_and_checks": ["Plane-wave PAW DFT in VASP 6.6.1, at Γ, in periodic amorphous cells with no surface, which a learned potential quenched or annealed and DFT relaxed. The learned potential PET-MAD searched the bonds, and r²SCAN+rVV10 repeated a few. The other methods are single points at its structures. A molecule H–Y splits across a bond M–X, to give M–Y and X–H. It reacts, with no second one to help it, and energies have no zero-point term. A top is a path's highest saddle, and its barrier counts from the lowest minimum found before it, inside the film. A lowest value is among the few bonds that DFT repeated, and a typical one is a mean over about three near the potential's median. Energies over the free gas include the strain of making room in a cell of fixed volume, which a surface would spare, and which can outweigh the bonds' own energies in a dense film or for a large molecule. At a metal, Y usually ends among several cations, of which M is only one and needn't be the nearest, so a film's different bonds can give much the same products. In a silicate X may have no second Si, so that the reaction there cuts no bridge between two Si. These reactions missed our thin check against measurements: the lowest energies of reaction were about 1.1 eV (530%) too low, the measured ones lay between our lowest and typical ones, and one of three orders was wrong. In small molecules all four functionals put such tops about 0.2 eV (15%) under CCSD(T)'s, so their agreement doesn't bound the error. A typical value is also unsure by about 0.2 eV (11 to 27%), from the choice of bonds. In films with a metal, a harder search moved values by up to 0.4 eV (about half their size), and a large molecule's typical ones by far more."], "members": [{"member": "H₂", "note": "M and X stay bonded.", "r²SCAN+rVV10": -0.83, "r²SCAN": -0.7, "rev-vdW-DF2": -0.68, "PBE0-D3(BJ)": -1.05}, {"member": "NH₃", "r²SCAN+rVV10": -0.95, "r²SCAN": -0.63, "rev-vdW-DF2": -0.74, "PBE0-D3(BJ)": -1.09}, {"member": "H₂O", "note": "M and X stay bonded.", "r²SCAN+rVV10": -2.15, "r²SCAN": -1.9, "rev-vdW-DF2": -1.89, "PBE0-D3(BJ)": -2.18}, {"member": "CH₃OH", "note": "None is given, as at a bond that DFT didn't try or didn't finish the potential puts the products 0.3 eV or more under DFT's lowest."}, {"member": "HF", "note": "M and X stay bonded.", "r²SCAN+rVV10": -3.21, "r²SCAN": -3.02, "rev-vdW-DF2": -2.91, "PBE0-D3(BJ)": -3.13}, {"member": "HCl", "note": "M and X stay bonded.", "r²SCAN+rVV10": -2.91, "r²SCAN": -2.55, "rev-vdW-DF2": -2.57, "PBE0-D3(BJ)": -3.01}, {"member": "HBr", "note": "M and X stay bonded.", "r²SCAN+rVV10": -2.87, "r²SCAN": -2.45, "rev-vdW-DF2": -2.51, "PBE0-D3(BJ)": -3.05}], "agreement": {"margin": 0.1, "all methods": {"on_each_member's_sign": {"agree": 6, "disagree": 0}, "on_each_pair's_order": {"agree": 12, "disagree": 0, "too_close_to_tell": 3}}, "r²SCAN against r²SCAN+rVV10": {"on_each_member's_sign": {"agree": 6, "disagree": 0}, "on_each_pair's_order": {"agree": 13, "disagree": 0, "too_close_to_tell": 2}, "mean_difference": 0.278, "mean_absolute_difference_as_percent_of_the_mean_size": 12.9, "mean_absolute_difference_in_changes_between_members_as_percent_of_their_mean_size": 11.0}, "rev-vdW-DF2 against r²SCAN+rVV10": {"on_each_member's_sign": {"agree": 6, "disagree": 0}, "on_each_pair's_order": {"agree": 13, "disagree": 0, "too_close_to_tell": 2}, "mean_difference": 0.27, "mean_absolute_difference_as_percent_of_the_mean_size": 12.5, "mean_absolute_difference_in_changes_between_members_as_percent_of_their_mean_size": 8.0}, "PBE0-D3(BJ) against r²SCAN+rVV10": {"on_each_member's_sign": {"agree": 6, "disagree": 0}, "on_each_pair's_order": {"agree": 12, "disagree": 0, "too_close_to_tell": 3}, "mean_difference": -0.0983, "mean_absolute_difference_as_percent_of_the_mean_size": 5.8, "mean_absolute_difference_in_changes_between_members_as_percent_of_their_mean_size": 10.8}}}, {"quantity": "a typical top over the free gas, in eV", "methods_and_checks": ["Plane-wave PAW DFT in VASP 6.6.1, at Γ, in periodic amorphous cells with no surface, which a learned potential quenched or annealed and DFT relaxed. The learned potential PET-MAD searched the bonds, and r²SCAN+rVV10 repeated a few. The other methods are single points at its structures. A molecule H–Y splits across a bond M–X, to give M–Y and X–H. It reacts, with no second one to help it, and energies have no zero-point term. A top is a path's highest saddle, and its barrier counts from the lowest minimum found before it, inside the film. A lowest value is among the few bonds that DFT repeated, and a typical one is a mean over about three near the potential's median. Energies over the free gas include the strain of making room in a cell of fixed volume, which a surface would spare, and which can outweigh the bonds' own energies in a dense film or for a large molecule. At a metal, Y usually ends among several cations, of which M is only one and needn't be the nearest, so a film's different bonds can give much the same products. In a silicate X may have no second Si, so that the reaction there cuts no bridge between two Si. These reactions missed our thin check against measurements: the lowest energies of reaction were about 1.1 eV (530%) too low, the measured ones lay between our lowest and typical ones, and one of three orders was wrong. In small molecules all four functionals put such tops about 0.2 eV (15%) under CCSD(T)'s, so their agreement doesn't bound the error. A typical value is also unsure by about 0.2 eV (11 to 27%), from the choice of bonds. In films with a metal, a harder search moved values by up to 0.4 eV (about half their size), and a large molecule's typical ones by far more."], "members": [{"member": "H₂", "note": "It's over 2 bonds. The potential found a path of this reaction's own at only 14 of 24 random bonds. Of the 3 typical bonds studied, the molecule falls apart from a start with the bond already open at 1. M and X stay bonded at 2 of them. A doubt at one of them: With the gas taken from the path's start, the film relaxes to a form 0.15 eV over its first, so energies over the bare film may be too high by as much, and the barrier off by as much. With the final settings the products lie 0.01 eV under the top, so they would hardly last, and this top doesn't count as the lowest.", "r²SCAN+rVV10": 0.87, "r²SCAN": 0.99, "rev-vdW-DF2": 0.95, "PBE0-D3(BJ)": 0.76}, {"member": "NH₃", "note": "It's over 3 bonds. M and X stay bonded at 3 of them. A doubt at one of them: The path's own end is only 0.06 eV under its top, so the way on to the products' lowest form may pass higher. A doubt at one of them: With the gas taken from the path's start, the film relaxes to a form 0.18 eV over its first, so energies over the bare film may be too high by as much, and the barrier off by as much. A doubt at one of them: The path's own end is only 0.10 eV under its top, so the way on to the products' lowest form may pass higher.", "r²SCAN+rVV10": 0.97, "r²SCAN": 1.29, "rev-vdW-DF2": 1.13, "PBE0-D3(BJ)": 0.94}, {"member": "H₂O", "note": "Of the 2 typical bonds studied, the molecule splits at another bond first at 1."}, {"member": "CH₃OH", "note": "Of the 2 typical bonds studied, the molecule falls apart with no barrier once it's put there at 2."}, {"member": "HF", "note": "Of the 3 typical bonds studied, the molecule falls apart with no barrier once it's put there at 2 and falls apart from a start with the bond already open at 1."}, {"member": "HCl", "note": "Of the 3 typical bonds studied, the molecule falls apart with no barrier once it's put there at 3."}, {"member": "HBr", "note": "Of the 3 typical bonds studied, the molecule falls apart with no barrier once it's put there at 3."}], "agreement": {"margin": 0.1, "all methods": {"on_each_member's_sign": {"agree": 2, "disagree": 0}, "on_each_pair's_order": {"agree": 0, "disagree": 0, "too_close_to_tell": 1}}, "r²SCAN against r²SCAN+rVV10": {"on_each_member's_sign": {"agree": 2, "disagree": 0}, "on_each_pair's_order": {"agree": 0, "disagree": 0, "too_close_to_tell": 1}, "mean_difference": 0.22, "mean_absolute_difference_as_percent_of_the_mean_size": 23.9, "mean_absolute_difference_in_changes_between_members_as_percent_of_their_mean_size": null}, "rev-vdW-DF2 against r²SCAN+rVV10": {"on_each_member's_sign": {"agree": 2, "disagree": 0}, "on_each_pair's_order": {"agree": 0, "disagree": 0, "too_close_to_tell": 1}, "mean_difference": 0.12, "mean_absolute_difference_as_percent_of_the_mean_size": 13.0, "mean_absolute_difference_in_changes_between_members_as_percent_of_their_mean_size": null}, "PBE0-D3(BJ) against r²SCAN+rVV10": {"on_each_member's_sign": {"agree": 2, "disagree": 0}, "on_each_pair's_order": {"agree": 0, "disagree": 0, "too_close_to_tell": 1}, "mean_difference": -0.07, "mean_absolute_difference_as_percent_of_the_mean_size": 7.6, "mean_absolute_difference_in_changes_between_members_as_percent_of_their_mean_size": null}}}, {"quantity": "a typical energy of reaction, in eV", "methods_and_checks": ["Plane-wave PAW DFT in VASP 6.6.1, at Γ, in periodic amorphous cells with no surface, which a learned potential quenched or annealed and DFT relaxed. The learned potential PET-MAD searched the bonds, and r²SCAN+rVV10 repeated a few. The other methods are single points at its structures. A molecule H–Y splits across a bond M–X, to give M–Y and X–H. It reacts, with no second one to help it, and energies have no zero-point term. A top is a path's highest saddle, and its barrier counts from the lowest minimum found before it, inside the film. A lowest value is among the few bonds that DFT repeated, and a typical one is a mean over about three near the potential's median. Energies over the free gas include the strain of making room in a cell of fixed volume, which a surface would spare, and which can outweigh the bonds' own energies in a dense film or for a large molecule. At a metal, Y usually ends among several cations, of which M is only one and needn't be the nearest, so a film's different bonds can give much the same products. In a silicate X may have no second Si, so that the reaction there cuts no bridge between two Si. These reactions missed our thin check against measurements: the lowest energies of reaction were about 1.1 eV (530%) too low, the measured ones lay between our lowest and typical ones, and one of three orders was wrong. In small molecules all four functionals put such tops about 0.2 eV (15%) under CCSD(T)'s, so their agreement doesn't bound the error. A typical value is also unsure by about 0.2 eV (11 to 27%), from the choice of bonds. In films with a metal, a harder search moved values by up to 0.4 eV (about half their size), and a large molecule's typical ones by far more."], "members": [{"member": "H₂", "note": "It's over 3 bonds. The potential found a path of this reaction's own at only 14 of 24 random bonds. M and X stay bonded at 2 of them. A doubt at one of them: With the gas taken from the path's start, the film relaxes to a form 0.15 eV over its first, so energies over the bare film may be too high by as much, and the barrier off by as much. With the final settings the products lie 0.01 eV under the top, so they would hardly last, and this top doesn't count as the lowest.", "r²SCAN+rVV10": 0.6, "r²SCAN": 0.71, "rev-vdW-DF2": 0.71, "PBE0-D3(BJ)": 0.36}, {"member": "NH₃", "note": "It's over 3 bonds. M and X stay bonded at 3 of them. A doubt at one of them: With the gas taken from the path's start, the film relaxes to a form 0.18 eV over its first, so energies over the bare film may be too high by as much, and the barrier off by as much.", "r²SCAN+rVV10": 0.2, "r²SCAN": 0.53, "rev-vdW-DF2": 0.41, "PBE0-D3(BJ)": 0.2}, {"member": "H₂O", "note": "It's over 2 bonds. The potential found a path of this reaction's own at only 2 of 24 random bonds. M and X stay bonded at 2 of them.", "r²SCAN+rVV10": -1.4, "r²SCAN": -1.14, "rev-vdW-DF2": -1.17, "PBE0-D3(BJ)": -1.32}, {"member": "CH₃OH", "note": "It's over 2 bonds. The potential found a path of this reaction's own at only 11 of 24 random bonds. M and X stay bonded at 2 of them.", "r²SCAN+rVV10": -0.05, "r²SCAN": 0.48, "rev-vdW-DF2": 0.2, "PBE0-D3(BJ)": -0.03}, {"member": "HF", "note": "It's over 3 bonds. M and X stay bonded at 2 of them.", "r²SCAN+rVV10": -1.56, "r²SCAN": -1.37, "rev-vdW-DF2": -1.31, "PBE0-D3(BJ)": -1.4}, {"member": "HCl", "note": "It's over 3 bonds. M and X stay bonded at 3 of them. A doubt at one of them: With the gas taken from the path's start, the film relaxes to a form 0.18 eV over its first, so energies over the bare film may be too high by as much.", "r²SCAN+rVV10": -1.66, "r²SCAN": -1.3, "rev-vdW-DF2": -1.39, "PBE0-D3(BJ)": -1.79}, {"member": "HBr", "note": "It's over 3 bonds. M and X stay bonded at 3 of them. A doubt at one of them: With the gas taken from the path's start, the film relaxes to a form 0.22 eV over its first, so energies over the bare film may be too high by as much. A doubt at one of them: With the gas taken from the path's start, the film relaxes to a form 0.18 eV over its first, so energies over the bare film may be too high by as much.", "r²SCAN+rVV10": -1.18, "r²SCAN": -0.77, "rev-vdW-DF2": -0.92, "PBE0-D3(BJ)": -1.47}], "agreement": {"margin": 0.1, "all methods": {"on_each_member's_sign": {"agree": 6, "disagree": 0, "too_close_to_tell": 1}, "on_each_pair's_order": {"agree": 16, "disagree": 1, "too_close_to_tell": 4}}, "r²SCAN against r²SCAN+rVV10": {"on_each_member's_sign": {"agree": 6, "disagree": 0, "too_close_to_tell": 1}, "on_each_pair's_order": {"agree": 19, "disagree": 0, "too_close_to_tell": 2}, "mean_difference": 0.313, "mean_absolute_difference_as_percent_of_the_mean_size": 32.9, "mean_absolute_difference_in_changes_between_members_as_percent_of_their_mean_size": 15.5}, "rev-vdW-DF2 against r²SCAN+rVV10": {"on_each_member's_sign": {"agree": 6, "disagree": 0, "too_close_to_tell": 1}, "on_each_pair's_order": {"agree": 20, "disagree": 0, "too_close_to_tell": 1}, "mean_difference": 0.226, "mean_absolute_difference_as_percent_of_the_mean_size": 23.8, "mean_absolute_difference_in_changes_between_members_as_percent_of_their_mean_size": 5.2}, "PBE0-D3(BJ) against r²SCAN+rVV10": {"on_each_member's_sign": {"agree": 6, "disagree": 0, "too_close_to_tell": 1}, "on_each_pair's_order": {"agree": 17, "disagree": 1, "too_close_to_tell": 3}, "mean_difference": -0.0571, "mean_absolute_difference_as_percent_of_the_mean_size": 13.8, "mean_absolute_difference_in_changes_between_members_as_percent_of_their_mean_size": 18.4}}}]}